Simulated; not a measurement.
{"formula": "MoSe2", "space_group": "P6_3/mmc", "property": "the elastic constants, and the bulk, shear and Young's moduli", "method": {"name": "small strains, starting from the crystal as relaxed in LAK", "program": "VASP 6.6.1", "run_in": "LAK", "as_run": ["VASP strained the relaxed crystal, in LAK."], "by_quantity": ["bulk modulus: LAK, Hill's mean"], "in_general": "The cell is strained slightly along each independent direction, its atoms are relaxed, and the elastic constants are read from the stresses, in the ground state's own method and magnetic order. The moduli are Hill's means for a dense polycrystal at 0 K. They say how a perfect crystal gives at first, and nothing of when it yields or breaks. Our DFT code, VASP or ABINIT gives the forces and stresses, and our own scripts fit the constants to them. Outside our DFT code they also relax the atoms, and they correct VASP's stress for its cutoff."}, "notes": ["VASP strained the relaxed crystal, in LAK."], "caution": "Some of these results are doubtful; see the notes after them.", "structure": {"cell": {"a": 3.36, "c": 13.743}, "sites": [["Mo", "2c", "1/3", "2/3", 0.25], ["Se", "4f", "1/3", "2/3", 0.6292]], "relaxed_in": "LAK", "starting_structure": "a calculated one from the Materials Project"}, "values": {"bulk_modulus_in_GPa": 39, "shear_modulus_in_GPa": 24, "Young's_modulus_in_GPa": 61}, "notes_on_the_results": {"notes": ["Elastic constants in GPa (atoms relaxed under strains of about 1%, x along a and y in the plane of a and b): C₁₁ = 162, C₁₂ = 41.5, C₁₃ = 8.5, C₃₃ = 31.0, C₄₄ = 7.3.", "A polycrystal, by Hill's mean: bulk modulus 39.5 GPa, shear modulus 24.3 GPa, Young's modulus 60.6 GPa, Poisson's ratio 0.24. The crystal is so anisotropic that the mean is only a rough guide, since Reuss's and Voigt's bounds put the bulk modulus between 26.6 and 52.3 GPa and the shear modulus between 14.0 and 34.7 GPa."]}, "run_times": {"this_calculation": ["The learned potential PET-OMat, finite-difference Hessian to precondition DFT's relaxation, 5 runs (6 atoms): 10 to 12 s each on 4 vCPUs (AMD EPYC), summing to 54 s.", "VASP, LAK relaxation in a fixed cell for the elastic constants, 3 runs (6 atoms, 243 k-points): from 76 s (1 step) to 3.2 min (3 steps) on 4 vCPUs (AMD EPYC), summing to 7.2 min.", "VASP, LAK relaxation in a fixed cell for the elastic constants, 2 runs (6 atoms, 243 k-points, 3 steps): 2.0 to 2.5 min each on 16 vCPUs.", "Together these used 1.8 vCPU-hours."]}}